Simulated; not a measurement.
{"formula": "Pd12Pt5Au", "space_group": "C2/m", "property": "relaxed structure and formation energy", "method": {"name": "r²SCAN", "program": "dft", "known_error": "On alloys and other crystals with few anions or none in our tests, it missed measured formation enthalpies by 0.05 eV per atom and volumes by 1.5% on average. Its competing phases and elements may have used any of our builds. Put on one zero, their energies agreed within 0.13 meV per atom in nine of ten, but about one magnetic run in fifty ended in another state."}, "notes": ["A learned potential took the relaxation's first steps, and DFT finished it. No distortion of lower symmetry was looked for, except any that an order of spins or orbitals brings, so the crystal may be unstable against one.", "The values with spin–orbit coupling rest on a further run, with no atom moved and the spins started along c. All the others leave it out.", "The hull is built from a list of measured and predicted phases of these elements, in the same method. Most of those were relaxed by a learned potential and then loosely by DFT, which in a few left the potential's cell as it was.", "In our tests the cohesive energies of 22 transition metals missed by 0.4 eV per atom on average, and a compound carries its elements' errors in proportion.", "The states at the Fermi level are averaged over about 0.1 eV.", "A label such as Pd1 counts that element's sites, in the structure's order.", "The formation energy is relative to fcc Pd (ferromagnetic in r²SCAN, unlike the real metal; the moments lower that metal by about 10 meV per Pd atom), fcc Pt and fcc Au.", "Our list of phases has no other structure of this formula, so none was compared.", "The magnetic orders were compared without spin–orbit coupling, which is strong on Pt, and can change which is lowest."], "caution": "Some of these results are doubtful; see the notes after them.", "structure": {"cell": {"a": 14.413, "b": 8.322, "c": 4.821, "beta": 109.16}, "sites": [["Pd", "4g", 0, 0.3322, 0], ["Pd", "4h", 0, 0.1642, 0.5], ["Pd", "8j", 0.1663, 0.1665, 0.3338], ["Pd", "8j", 0.1676, 0.3333, 0.8325], ["Pt", "2a", 0, 0, 0], ["Pt", "4i", 0.1658, 0, 0.8351], ["Pt", "4i", 0.3313, 0, 0.6713], ["Au", "2d", 0, 0.5, 0.5]], "relaxed_in": "r²SCAN", "before_relaxation": {"source": "a calculated one from the Alexandria database", "space_group": "C2/m", "cell": {"a": 14.511, "b": 8.411, "c": 4.866, "beta": 109.45}, "sites": [["Pd", "4g", 0, 0.332, 0], ["Pd", "4h", 0, 0.1645, 0.5], ["Pd", "8j", 0.1664, 0.1664, 0.3337], ["Pd", "8j", 0.1675, 0.3335, 0.8327], ["Pt", "2a", 0, 0, 0], ["Pt", "4i", 0.1656, 0, 0.8351], ["Pt", "4i", 0.331, 0, 0.6707], ["Au", "2d", 0, 0.5, 0.5]]}}, "values": {"formation_energy_eV_per_atom": -0.024, "energy_above_hull_meV_per_atom": 16, "cohesive_energy_eV_per_atom": 4.53, "band_gap_eV": 0.0, "states_at_fermi_level_per_eV_per_atom": 1.32, "unenhanced_sommerfeld_coefficient_mJ_per_K2_per_mol_of_atoms": 3.11, "density_g_per_cm3": 14.89, "volume_Å3_per_atom": 15.17, "magnetic_order": "ferromagnetic", "kind_of_order_is_decided_in_this_method": true, "net_moment_μB_per_formula_unit": 6.91, "formation_energy_with_spin_orbit_eV_per_atom": -0.031, "band_gap_with_spin_orbit_eV": 0.0, "states_at_fermi_level_with_spin_orbit_per_eV_per_atom": 1.63, "dimensions_of_bonding": 3, "is_polar": false, "nearest_neighbours_Å": {"Pd–Pd": 2.73, "Pt–Pt": 2.75, "Pd–Pt": 2.76, "Pd–Au": 2.79}, "neighbours": {"Pd1": "3 Pt (1 at 2.76 and 2 at 2.80 Å), 7 Pd (2 at 2.78 and 5 at 2.79 Å) and 2 Au at 2.79 Å [cuboctahedron]", "Pd2 and Pd4": "7 Pd at 2.73 to 2.80 Å, 4 Pt at 2.76 to 2.80 Å and 1 Au at 2.79 Å [cuboctahedron]", "Pd3": "7 Pd at 2.76 to 2.79 Å and 5 Pt (2 at 2.77, 2 at 2.78 and 1 at 2.79 Å) [cuboctahedron]", "Pt1 and Pt2": "2 Pt at 2.75 to 2.76 Å and 10 Pd at 2.76 to 2.79 Å [cuboctahedron]", "Pt3": "1 Pt at 2.75 Å, 10 Pd at 2.76 to 2.80 Å and 1 Au at 2.81 Å [cuboctahedron]", "Au": "10 Pd at 2.79 Å and 2 Pt at 2.81 Å [cuboctahedron]"}, "lowest_mixture_of_other_formulas": [{"formula": "Pd5Pt3", "space_group": "R-3m", "share_of_atoms": 0.444, "formation_energy_eV_per_atom": -0.035, "structure_is_from": "Alexandria"}, {"formula": "Pd3Pt", "space_group": "Cmmm", "share_of_atoms": 0.444, "formation_energy_eV_per_atom": -0.026, "structure_is_by_analogy": true}, {"formula": "PdAu", "space_group": "I4_1/amd", "share_of_atoms": 0.111, "formation_energy_eV_per_atom": -0.111, "structure_is_from": "our own calculations"}], "energy_above_that_mixture_meV_per_atom": 16}, "notes_on_the_results": {"notes": ["DFT often gives a metal weak moments that the real one lacks, so this one's may not be real.", "Spin–orbit coupling's change in the states at the Fermi level is so large that it may come from a sharp peak in the density of states, and is then unreliable.", "Spin–orbit coupling takes its largest spin moment from 0.46 to 0.13 μB."]}, "run_times": {"relaxation_and_ground_state": ["The learned potential PET-MAD, first guess at the structure, which DFT may not use (18 atoms): 11 s on 4 vCPUs (Intel Xeon).", "r²SCAN single point (18 atoms, 36 k-points, spin-polarised): 44 s on 4 vCPUs (Intel Xeon).", "r²SCAN single point, 14 runs (18 atoms): from 11 s (189 k-points, light settings) to 3.6 min (189 k-points, spin-polarised, light settings) on 16 vCPUs, summing to 12 min.", "r²SCAN relaxation, 2 runs (18 atoms): 64 s (135 k-points, spin-polarised, 4 steps) and 1.9 min (768 k-points, 5 steps) on 16 vCPUs (Intel Xeon).", "r²SCAN single point (18 atoms, 189 k-points, spin-polarised, light settings): 1.8 min on 16 vCPUs (Intel Xeon).", "r²SCAN single point with band energies (18 atoms, 768 k-points, bands at 222 k-points, spin-polarised): 3.3 min on 16 vCPUs (Intel Xeon).", "r²SCAN single point with density of states (18 atoms, 75 k-points, 600-point k-mesh for the density of states, spin-polarised): 58 s on 16 vCPUs (Intel Xeon).", "r²SCAN+SOC single point with density of states (18 atoms, 75 k-points, 600-point k-mesh for the density of states): 4.9 min on 16 vCPUs (Intel Xeon).", "Together these used 7.0 vCPU-hours."]}}